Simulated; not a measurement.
{"material": "amorphous SmYO₃ on GaN", "family": "amorphous insulators on GaN and silicon carbide", "design": {"channel": "GaN", "host": "Sm", "guest": "Y", "share": 0.5, "nitrogen": 0}, "what": "one cell of amorphous SmYO₃", "formula": "Sm19Y19O57", "method": "Quenched from the melt with the learned potential PET-MAD, which also gave the vibrations, and relaxed with its cell in r²SCAN (our DFT code). The gap with vibrations is from one snapshot, so its difference from the gap at rest is noisy. A gap is at Γ. It passes over one filled level for every 20 anions, and up to as many empty ones that are spread over fewer than ten atoms. The optical permittivity is from r²SCAN in VASP.", "check_against_measurements": {"summary": "Barriers for holes were compared with 18 photoemission values from three groups, mostly of simple oxides on GaN. A change of insulator within one group's values was 0.63 eV off, against 1.03 eV for predicting no change, but among the metal oxides alone it was hardly better than predicting no change. Barriers for electrons failed the same check (1.6 eV off, no better than no change), and oxynitrides, the interface's own dipole and the other properties are unchecked.", "properties": {"barrier for holes": {"bar": "missed, with an error in a change of 0.63 eV, where 0.5 was allowed and predicting no change gives 1.03", "least_change_taken_as_resolved": "0.65 eV"}}, "failed": {"barrier for electrons": "an error in a change of 1.63 eV, against a bar of 0.50 and 1.60 for predicting no change"}}, "known_limit": "Against 12 measured cases on GaN and SiC, ten of this method's conduction edges were within about 0.8 eV, as often high as low. MgO's was about 3 eV too low, and that of an oxide of Al and Ti 1.5 eV too high. So a change in the barrier for electrons between insulators was no better than predicting none. Where our DFT code holds a lanthanide's 4f shell in the core, it uses pslibrary's PAW files with an added f projector. That projector was set by agreement with VASP, so a repeat in VASP isn't wholly independent.", "caveats": ["The learned potential treated Sm as Y. DFT has Sm with its 4f shell in the core, so the edges leave out any 4f levels.", "By our own rule, a cell is partly crystallised if its cations' strongest Bragg peak is over half a perfect crystal's. Glassy ones have 0.15 to 0.4 of it, and some lie between.", "The hybrid's gaps of these glasses can miss those of real films by about 2 eV either way. Silica's is 9.9 eV against a measured 8.9 (Afanas'ev and Stesmans, 2000), and MgO's barriers on GaN are 2.3 eV for holes and 0.1 for electrons, against a measured 1.2 and 2.8 (Supardan and colleagues, 2019)."], "quench_ps": 13.8, "partly_crystallised": true, "density_g_cm3": 6.032, "optical_permittivity_zz": 3.905, "gap_ev": {"r2scan": 3.242, "hse06": 4.212, "dielectric_dependent_pbe0": 4.989, "dielectric_dependent_pbe0_with_vibrations": 4.718}, "cations": {"Sm": {"anions_around": 5.947, "median_bond_angstrom": 2.343}, "Y": {"anions_around": 5.947, "median_bond_angstrom": 2.286}}, "largest_force_left_ev_angstrom": 0.046, "structure_from_learned_potential": {"lattice_angstrom": [[11.31, 0.0, 0.0], [0.0, 11.31, 0.0], [0.0, 0.0, 11.31]], "sites_fractional": [["O", 0.1954, 0.3327, 0.5873], ["O", 0.5575, 0.5643, 0.0956], ["Y", 0.2064, 0.738, 0.5798], ["Sm", 0.9824, 0.2184, 0.2492], ["Sm", 0.6483, 0.6804, 0.2324], ["O", 0.3542, 0.2608, 0.0962], ["Y", 0.0397, 0.467, 0.5658], ["O", 0.9535, 0.327, 0.4277], ["Sm", 0.2515, 0.093, 0.1597], ["Y", 0.6939, 0.8732, 0.5387], ["Y", 0.2515, 0.9202, 0.8954], ["Sm", 0.3835, 0.8869, 0.3528], ["O", 0.5482, 0.962, 0.459], ["O", 0.0698, 0.6223, 0.2224], ["Sm", 0.8022, 0.7671, 0.9435], ["Y", 0.7089, 0.2084, 0.0952], ["Y", 0.8863, 0.3911, 0.8575], ["O", 0.1106, 0.6015, 0.4584], ["O", 0.754, 0.8037, 0.3674], ["O", 0.1506, 0.1539, 0.327], ["O", 0.8203, 0.5903, 0.2507], ["Y", 0.102, 0.7999, 0.1324], ["Sm", 0.0885, 0.6426, 0.8566], ["O", 0.0936, 0.0608, 0.8182], ["O", 0.4456, 0.1919, 0.527], ["Sm", 0.4466, 0.0229, 0.6253], ["O", 0.4716, 0.4455, 0.6062], ["O", 0.8455, 0.2005, 0.8799], ["Y", 0.5175, 0.7386, 0.7625], ["O", 0.9676, 0.7051, 0.0037], ["O", 0.3387, 0.6942, 0.4005], ["Sm", 0.9953, 0.9408, 0.695], ["Sm", 0.7672, 0.4178, 0.3498], ["Y", 0.3298, 0.4779, 0.7262], ["Y", 0.2876, 0.2505, 0.428], ["O", 0.4531, 0.8209, 0.9263], ["Sm", 0.2333, 0.5637, 0.3077], ["O", 0.7994, 0.5043, 0.9763], ["O", 0.8674, 0.9307, 0.864], ["Y", 0.8861, 0.1689, 0.5221], ["Y", 0.3959, 0.667, 0.0363], ["Sm", 0.9348, 0.527, 0.1118], ["Y", 0.7641, 0.5751, 0.6593], ["O", 0.9802, 0.8563, 0.2705], ["O", 0.0981, 0.2199, 0.0813], ["O", 0.1327, 0.8122, 0.7585], ["O", 0.7152, 0.825, 0.0998], ["O", 0.9384, 0.532, 0.7337], ["O", 0.689, 0.6674, 0.8231], ["O", 0.8124, 0.0124, 0.6264], ["O", 0.2178, 0.9076, 0.261], ["O", 0.5969, 0.5307, 0.3488], ["O", 0.5591, 0.1625, 0.7474], ["Y", 0.5886, 0.3008, 0.6254], ["Sm", 0.7155, 0.0561, 0.8026], ["O", 0.7095, 0.4122, 0.7457], ["O", 0.0523, 0.4611, 0.9534], ["Y", 0.4819, 0.5938, 0.4896], ["O", 0.6431, 0.048, 0.2121], ["O", 0.29, 0.3124, 0.8419], ["O", 0.2844, 0.925, 0.5223], ["O", 0.8736, 0.0986, 0.1293], ["Y", 0.4731, 0.4005, 0.1818], ["O", 0.6191, 0.0774, 0.9689], ["O", 0.3792, 0.6745, 0.6466], ["O", 0.44, 0.5658, 0.8668], ["O", 0.8578, 0.5459, 0.4944], ["O", 0.6216, 0.2946, 0.251], ["O", 0.0205, 0.8295, 0.5261], ["O", 0.5708, 0.322, 0.0003], ["O", 0.2184, 0.732, 0.9821], ["O", 0.3462, 0.4101, 0.3467], ["O", 0.3722, 0.0281, 0.0205], ["O", 0.4741, 0.7907, 0.195], ["Sm", 0.5383, 0.935, 0.0734], ["Sm", 0.811, 0.9468, 0.2399], ["O", 0.0613, 0.0909, 0.5816], ["O", 0.6255, 0.6938, 0.5819], ["O", 0.1677, 0.5676, 0.6964], ["Sm", 0.5661, 0.141, 0.3618], ["O", 0.3896, 0.0937, 0.3037], ["Sm", 0.2138, 0.3645, 0.0165], ["Sm", 0.0917, 0.973, 0.4062], ["Y", 0.4471, 0.1816, 0.9212], ["Sm", 0.1943, 0.1785, 0.7139], ["O", 0.9075, 0.0707, 0.368], ["O", 0.3323, 0.0604, 0.774], ["O", 0.8597, 0.3522, 0.1834], ["O", 0.7076, 0.2531, 0.4838], ["Sm", 0.6157, 0.4906, 0.9221], ["O", 0.5898, 0.9152, 0.7083], ["O", 0.3013, 0.5124, 0.1226], ["Y", 0.9834, 0.084, 0.9717], ["Y", 0.9399, 0.6927, 0.3777], ["O", 0.1271, 0.9679, 0.0393]]}, "structure_after_r2scan": {"lattice_angstrom": [[11.491, -0.272, -0.238], [-0.272, 11.295, -0.366], [-0.238, -0.366, 11.601]], "sites_fractional": [["O", 0.2077, 0.3428, 0.5861], ["O", 0.5531, 0.5583, 0.0893], ["Y", 0.2029, 0.7407, 0.5867], ["Sm", 0.9871, 0.2232, 0.259], ["Sm", 0.6455, 0.68, 0.2351], ["O", 0.3561, 0.2615, 0.0859], ["Y", 0.0356, 0.4741, 0.5649], ["O", 0.9495, 0.3289, 0.44], ["Sm", 0.2528, 0.0998, 0.1589], ["Y", 0.6865, 0.8672, 0.5393], ["Y", 0.2661, 0.9042, 0.903], ["Sm", 0.3844, 0.8812, 0.3466], ["O", 0.5472, 0.9586, 0.4615], ["O", 0.0727, 0.6323, 0.2217], ["Sm", 0.8031, 0.7663, 0.9411], ["Y", 0.7169, 0.2087, 0.0937], ["Y", 0.8808, 0.384, 0.8537], ["O", 0.111, 0.6025, 0.4576], ["O", 0.7578, 0.8085, 0.3739], ["O", 0.158, 0.1619, 0.3348], ["O", 0.8199, 0.5911, 0.254], ["Y", 0.1019, 0.8042, 0.1303], ["Sm", 0.0817, 0.6385, 0.8552], ["O", 0.0515, 0.1348, 0.8102], ["O", 0.4374, 0.1846, 0.539], ["Sm", 0.4393, 0.0139, 0.6316], ["O", 0.4847, 0.4463, 0.6124], ["O", 0.8282, 0.2091, 0.9163], ["Y", 0.5181, 0.728, 0.757], ["O", 0.9676, 0.7076, 0.0057], ["O", 0.3529, 0.6906, 0.3931], ["Sm", 0.9928, 0.9496, 0.6963], ["Sm", 0.7673, 0.4208, 0.3519], ["Y", 0.3269, 0.4779, 0.7116], ["Y", 0.3017, 0.2584, 0.4328], ["O", 0.4459, 0.813, 0.9164], ["Sm", 0.2329, 0.5603, 0.3031], ["O", 0.7989, 0.5086, 0.9663], ["O", 0.8696, 0.9348, 0.8618], ["Y", 0.8854, 0.169, 0.5259], ["Y", 0.3954, 0.6584, 0.0303], ["Sm", 0.9324, 0.5254, 0.1118], ["Y", 0.759, 0.564, 0.6569], ["O", 0.9854, 0.8549, 0.2727], ["O", 0.1005, 0.2254, 0.0929], ["O", 0.1344, 0.8199, 0.7608], ["O", 0.7124, 0.8167, 0.0966], ["O", 0.9339, 0.5232, 0.73], ["O", 0.6866, 0.6586, 0.8124], ["O", 0.8099, 0.015, 0.6248], ["O", 0.2197, 0.9153, 0.2535], ["O", 0.5919, 0.5269, 0.3408], ["O", 0.5533, 0.162, 0.7539], ["Y", 0.5839, 0.2925, 0.6307], ["Sm", 0.714, 0.0592, 0.8068], ["O", 0.7143, 0.4003, 0.7445], ["O", 0.0467, 0.4585, 0.9487], ["Y", 0.4781, 0.5771, 0.4818], ["O", 0.649, 0.0469, 0.2123], ["O", 0.3022, 0.3225, 0.836], ["O", 0.2781, 0.9178, 0.5175], ["O", 0.8784, 0.0947, 0.1299], ["Y", 0.4809, 0.3991, 0.1805], ["O", 0.6149, 0.0742, 0.9681], ["O", 0.3763, 0.6673, 0.635], ["O", 0.4388, 0.5664, 0.8588], ["O", 0.8613, 0.5575, 0.4995], ["O", 0.6241, 0.2933, 0.2495], ["O", 0.0233, 0.8297, 0.5284], ["O", 0.5749, 0.316, 0.008], ["O", 0.22, 0.728, 0.9887], ["O", 0.3583, 0.4169, 0.3536], ["O", 0.3764, 0.025, 0.0254], ["O", 0.4692, 0.7849, 0.186], ["Sm", 0.5404, 0.9305, 0.0715], ["Sm", 0.8154, 0.9445, 0.2407], ["O", 0.0583, 0.0917, 0.5776], ["O", 0.6264, 0.6838, 0.5778], ["O", 0.1668, 0.5721, 0.6947], ["Sm", 0.5744, 0.1407, 0.3628], ["O", 0.3914, 0.1092, 0.3077], ["Sm", 0.2126, 0.3632, 0.006], ["Sm", 0.0993, 0.9763, 0.4096], ["Y", 0.4475, 0.1755, 0.9257], ["Sm", 0.1984, 0.1858, 0.7092], ["O", 0.9112, 0.077, 0.3712], ["O", 0.3194, 0.0507, 0.7828], ["O", 0.8597, 0.3515, 0.1883], ["O", 0.7075, 0.2545, 0.4957], ["Sm", 0.6098, 0.4797, 0.9157], ["O", 0.5865, 0.9072, 0.707], ["O", 0.3059, 0.5105, 0.1217], ["Y", 0.9842, 0.0909, 0.976], ["Y", 0.9441, 0.698, 0.3817], ["O", 0.1259, 0.9676, 0.0232]]}, "run_times": ["r²SCAN and HSE06 on the channel's crystal in our DFT code (4 atoms): 11 s on 16 vCPUs (Intel Xeon).", "melt, quench and vibrations of the glass with PET-MAD, 6 runs (95 atoms): 977 to 1,296 s each on 4 vCPUs (AMD EPYC, Intel Xeon).", "r²SCAN relaxation of the glass in our DFT code, 6 runs (95 atoms): 99 to 874 s each on 16 vCPUs (AMD EPYC, Intel Xeon).", "levels of the glass in our DFT code, once with HSE06 and twice with dielectric-dependent PBE0, 6 runs (95 atoms): 330 to 660 s each on 16 vCPUs (Intel Xeon).", "melt and quench of the insulator on the channel with PET-MAD, 10 runs (277 atoms): 821 to 1,346 s each on 16 vCPUs (AMD EPYC).", "r²SCAN relaxation of the stack in our DFT code, 10 runs (367 atoms): 501 to 1,569 s each on 16 vCPUs (AMD EPYC, Intel Xeon)."]}